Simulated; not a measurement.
{"formula": "Mg2Ir2Ga", "space_group": "Immm", "property": "Mössbauer parameters", "of": {"nucleus": "193Ir"}, "method": {"name": "r²SCAN", "program": "dft", "known_error": "These runs use's own PAW data, which differ from the ground state's."}, "notes": ["Spin–orbit coupling is left out, which can move the gradients at and beside Ir. In our tests it moved some heavy elements' by next to nothing, and Bi's in Bi₂Se₃ by over half."], "caution": "The crystal's structure or ground state is in some doubt; see the notes after the results.", "values": {"sites": {"Ir": {"isomer_shift_mm_per_s": 0.93, "quadrupole_splitting_mm_per_s": -6.1, "Vzz_1e21_V_per_m2": -39.2, "asymmetry": 0.25, "Vzz_axis": "along b (towards a neighbouring Ir)"}}}, "structure": {"cell": {"a": 3.893, "b": 5.585, "c": 7.757}, "sites": [["Mg", "4i", 0, 0, 0.2988], ["Ir", "4g", 0, 0.2722, 0], ["Ga", "2b", 0, 0.5, 0.5]], "relaxed_in": "r²SCAN", "starting_structure": "a calculated one from the Alexandria database"}, "ground_state": {"method": "r²SCAN", "program": "dft", "energy_above_hull_meV_per_atom": 36, "magnetic_order": "none"}, "notes_on_the_results": {"notes": ["The parameters are for atoms at rest. Velocities are for the γ ray of 73 keV. The splitting has the sign of eQVzz, for the ground level's tabulated quadrupole moment Q of +751 mb (Stone, IAEA, INDC(NDS)-0833, 2021).", "By Löwdin's projections in the DFT code, Ir's d orbitals hold 8.44 electrons, and dxy + dx²−y² − (dxz + dyz)/2 − dz² is +0.29, with z along the axis of Vzz. These counts move charge from anions to cations, so they compare only between sites with like neighbours, and to about 0.03 electron. A positive imbalance makes Vzz more positive, but uneven p orbitals, which aren't counted, often outweigh it.", "The isomer shift is against Ir metal, from the density at the nucleus by a straight line that is fitted to the measured shifts of 7 sites. So few sites make the known error itself unsure, and five of them are complex ions, which we calculated in salts of our own choice.", "The remaining notes are on the crystal's structure and ground state.", "The crystal lies 36 meV per atom above another structure of this formula, one from OQMD in space group P4/mbm."]}, "run_times": {"this_property": ["r²SCAN single point with electric field gradients (5 atoms, 5,184 k-points): 98 s on 4 vCPUs (Intel Xeon).", "r²SCAN single point with electric field gradients on a coarser k-mesh as a check (5 atoms, 2,048 k-points): 46 s on 4 vCPUs (Intel Xeon).", "r²SCAN single point (5 atoms, 1,215 k-points): 21 s on 4 vCPUs (AMD EPYC).", "Together these used 11 vCPU-minutes."]}}